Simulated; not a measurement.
{"formula": "Bi3AsTe6", "space_group": "R3m", "property": "infrared spectrum", "method": {"name": "r²SCAN+rVV10, from the harmonic vibrations at Γ and the Born charges, with the response to a field in r²SCAN", "program": "dft", "known_error": "In our tests of r²SCAN on 200 measured infrared and Raman lines of 41 crystals, half of the frequencies were within 1.6% and nine in ten within 7%, soft ones worst, but no intensity was compared with a measurement."}, "notes": ["By symmetry, the optical modes are 9A1 + 9E, seen in both Raman and infrared spectra.", "Only a few kinds of bond are examined in naming a mode's motion, so it may also stretch others.", "The lines are at their harmonic, transverse frequencies. Stability away from Γ wasn't calculated. Intensities are areas, averaged over directions and for a mole of the formula as it's written. A relative one has the largest as 100. Brackets give the direction of the field that is absorbed. Only the main shares of the kinetic energy are given.", "r²SCAN can greatly overstate the polar distortion of a salt of Pb or Bi, and the frequencies and the static permittivity may then be well off.", "The remaining notes are on the crystal's structure and ground state.", "Without spin–orbit coupling, the gap in r²SCAN+rVV10 of a compound of Pb, Bi or Po can be far wider than the real one, as it is in PbTe and Bi₂Te₃.", "With spin–orbit coupling a gap in r²SCAN+rVV10 is usually too narrow, so it needn't be nearer the real one than the gap without."], "caution": "Some of these results are doubtful; see the notes after them.", "structure": {"cell": {"a": 4.304, "c": 62.139}, "sites": [["Bi", "3a", 0, 0, 0], ["Bi", "3a", 0, 0, 0.1056], ["Bi", "3a", 0, 0, 0.506], ["As", "3a", 0, 0, 0.6049], ["Te", "3a", 0, 0, 0.2009], ["Te", "3a", 0, 0, 0.2998], ["Te", "3a", 0, 0, 0.4107], ["Te", "3a", 0, 0, 0.6952], ["Te", "3a", 0, 0, 0.8058], ["Te", "3a", 0, 0, 0.9148]], "relaxed_in": "r²SCAN+rVV10", "starting_structure": "a calculated one, made by putting other elements into a structure from the Materials Project or the Crystallography Open Database and relaxing it with the learned potential PET-OMat"}, "values": {"infrared_active_lines": 18, "strongest_line_cm-1": 52, "its_intensity_km_per_mol": 4194, "total_intensity_km_per_mol": 7088, "highest_polar_longitudinal_frequency_cm-1": 176, "lines": [{"frequency_cm-1": 12, "symmetry": "E (⊥ c)", "relative_intensity": 6, "raman_active": true, "kinetic_energy": "Bi 45%, Te 37%, As 18%"}, {"frequency_cm-1": 23, "symmetry": "A1 (∥ c)", "relative_intensity": 0, "raman_active": true, "kinetic_energy": "Te 52%, Bi 42%"}, {"frequency_cm-1": 37, "symmetry": "E (⊥ c)", "relative_intensity": 2, "raman_active": true, "kinetic_energy": "Bi 66%, Te 31%"}, {"frequency_cm-1": 40, "symmetry": "E (⊥ c)", "relative_intensity": 36, "raman_active": true, "kinetic_energy": "As 46%, Te 33%, Bi 21%", "motion": "stretches As–Te"}, {"frequency_cm-1": 52, "symmetry": "E (⊥ c)", "relative_intensity": 100, "raman_active": true, "kinetic_energy": "Te 57%, Bi 38%", "motion": "stretches Bi–Te and As–Te"}, {"frequency_cm-1": 58, "symmetry": "A1 (∥ c)", "relative_intensity": 0, "raman_active": true, "kinetic_energy": "Te 49%, Bi 48%"}, {"frequency_cm-1": 66, "symmetry": "A1 (∥ c)", "relative_intensity": 0, "raman_active": true, "kinetic_energy": "Te 60%, Bi 27%"}, {"frequency_cm-1": 79, "symmetry": "E (⊥ c)", "relative_intensity": 8, "raman_active": true, "kinetic_energy": "Te 67%, Bi 30%", "motion": "stretches Bi–Te"}, {"frequency_cm-1": 103, "symmetry": "E (⊥ c)", "relative_intensity": 3, "raman_active": true, "kinetic_energy": "Te 96%"}, {"frequency_cm-1": 105, "symmetry": "E (⊥ c)", "relative_intensity": 0, "raman_active": true, "kinetic_energy": "Te 94%"}, {"frequency_cm-1": 108, "symmetry": "E (⊥ c)", "relative_intensity": 0, "raman_active": true, "kinetic_energy": "Te 68%, Bi 28%", "motion": "stretches Bi–Te"}, {"frequency_cm-1": 111, "symmetry": "A1 (∥ c)", "relative_intensity": 7, "raman_active": true, "kinetic_energy": "Te 95%", "motion": "stretches Bi–Te"}, {"frequency_cm-1": 113, "symmetry": "E (⊥ c)", "relative_intensity": 1, "raman_active": true, "kinetic_energy": "Te 66%, Bi 19%, As 15%"}, {"frequency_cm-1": 119, "symmetry": "A1 (∥ c)", "relative_intensity": 0, "raman_active": true, "kinetic_energy": "Te 100%", "motion": "stretches Bi–Te"}, {"frequency_cm-1": 141, "symmetry": "A1 (∥ c)", "relative_intensity": 6, "raman_active": true, "kinetic_energy": "Te 57%, Bi 41%", "motion": "stretches Bi–Te"}, {"frequency_cm-1": 149, "symmetry": "A1 (∥ c)", "relative_intensity": 0, "raman_active": true, "kinetic_energy": "Te 54%, Bi 46%", "motion": "stretches Bi–Te"}, {"frequency_cm-1": 152, "symmetry": "A1 (∥ c)", "relative_intensity": 0, "raman_active": true, "kinetic_energy": "Te 53%, Bi 47%", "motion": "stretches Bi–Te"}, {"frequency_cm-1": 175, "symmetry": "A1 (∥ c)", "relative_intensity": 0, "raman_active": true, "kinetic_energy": "As 70%, Te 28%", "motion": "stretches As–Te"}]}, "ground_state": {"method": "r²SCAN+rVV10", "program": "dft", "energy_above_hull_meV_per_atom": 21, "magnetic_order": "none"}, "notes_on_the_results": {"notes": ["The Born charges, as means over directions and each element's atoms, are 6.01 for Bi, 7.18 for As and −4.20 for Te. A line's dipole needn't follow from the mean Born charges, since their principal values run from 3.42 to 7.32 for Bi, from 2.08 to 9.73 for As and from −6.66 to −0.02 for Te.", "The polar mode at 12 cm⁻¹ is so soft that a small error in the forces would move it far.", "The lowest vibration at Γ, at 12 cm⁻¹, is too near zero to tell whether the crystal would distort.", "Spin–orbit coupling closes the gap in r²SCAN+rVV10, so these values, which leave it out, may be far off."]}, "run_times": {"this_property": ["r²SCAN+rVV10 finite-difference Γ-point phonons with their ground state, 2 runs (10 atoms): 1.9 min (169 k-points) and 4.8 min (484 k-points) on 16 vCPUs (AMD EPYC).", "r²SCAN DFPT permittivity and Born charges with their ground state (10 atoms, 169 k-points, further k-points of its own for the field's response): 2.0 min on 16 vCPUs (AMD EPYC).", "Together these used 2.3 vCPU-hours."]}}